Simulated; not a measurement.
{"material": "amorphous Al₆₇Ba₂₃Si₁₀ oxide", "family": "silicate glasses and oxynitrides", "design": {"base": "Al", "second": "Si", "second_percent": 10, "third": "Ba", "third_percent": 23, "fourth": null, "fourth_percent": 0, "nitrogen": 0}, "nominal_atomic_percent": {"Al": 27.52, "Ba": 9.45, "O": 58.93, "Si": 4.11}, "method": "One cell of this glass, which learned potentials quenched from the melt and DFT then relaxed. One cell's values scatter about the glass's. Springs kept the hot anions from pairing. So fast a quench leaves more disorder than a real glass has, and the composition may really crystallise or unmix. VASP then calculated the cells in r²SCAN+rVV10 at one k-point, without spin. A cell counts as relaxed if no force is over 0.15 eV/Å. A learned potential proposes how the ions follow a strain or a field, and directions in which it slides are pinned. That can leave one cell's modulus a fifth too high. The moduli are Voigt's averages, an upper bound. Neighbours are counted within 1.32 times the cation's usual distance to its three nearest anions, and their means are over the cations. The mean bond length averages each kind of bond's median. The formation energy is from the elements' crystals and molecules, whose runs had their own cutoff and k-meshes, with no correction. The electrons' responses are plain r²SCAN's. The spectrum is of independent electrons on a finer mesh, with the empty bands raised by HSE06's shift. Tauc's line is fitted where α is 30,000 to 200,000 per cm, and no gap is given where it ends well below the cells' lowest transitions. The index is at 633 nm, from ε∞ in a finite field, with that spectrum's dispersion.", "check_against_measurements": {"summary": "Against measurements on dense films and bulk glasses of oxides and oxynitrides, this method's mean error, and its root-mean-square error in a change, were: density 1% low and 5% (45 cases); Young's modulus 18% low and 21% (29 cases); index 1% high and 3% (34 cases); dielectric constant κ 3% low and 37% (76 cases); Tauc gap 13% low and 23% (31 cases, and 1 with no value). Over amorphous materials of all sorts, they were 1% high and 2% for 50 bond lengths, and 1% high and 13% for 53 coordination numbers. No formation energy or thermal conductivity was compared.", "properties": {"density": {"bar": "met", "least_change_taken_as_resolved": "12%"}, "Young's modulus": {"bar": "missed, with an error in a change of 21% (23% among films), against a bar of 11% and 64% for predicting no change", "least_change_taken_as_resolved": "26%"}, "refractive index": {"bar": "missed, with an error in a change of 4.1% among films, against a bar of 3.5% and 19% for predicting no change", "least_change_taken_as_resolved": "7%"}, "dielectric constant κ": {"bar": "missed, with an error in a change of 37% (45% among films), against a bar of 15% and 90% for predicting no change", "least_change_taken_as_resolved": "45%"}, "Tauc gap": {"bar": "missed, with an error in a change of 23%, against a bar of 9% and 39% for predicting no change", "least_change_taken_as_resolved": "26%"}, "mean bond length": {"bar": "missed, with an error in a change of 2.7% among films, against a bar of 2% and 22% for predicting no change", "least_change_taken_as_resolved": "4%"}, "mean coordination number": {"bar": "missed, with an error in a change of 13% (15% among films), against a bar of 10% and 69% for predicting no change", "least_change_taken_as_resolved": "17%"}}}, "atoms_in_the_cell": {"Al": 28, "Ba": 10, "O": 60, "Si": 4}, "density_g_per_cm3": 3.676, "youngs_modulus_gpa": 76.651, "mean_coordination": 4.881, "mean_bond_length_angstrom": 2.136, "formation_energy_ev_per_atom": -3.224, "bulk_modulus_gpa": 59.22, "shear_modulus_gpa": 29.842, "failures": [], "structure_from_the_learned_potential": {"cubic_cell_side_angstrom": 11.359, "positions_angstrom": {"Al": [[0.84, 8.999, 0.378], [3.043, 4.059, 10.938], [6.155, 1.654, 7.216], [5.035, 6.043, 0.669], [5.298, 5.497, 3.78], [7.322, 10.982, 9.067], [10.666, 7.284, 7.802], [0.795, 2.318, 9.813], [11.059, 6.011, 10.693], [0.666, 2.113, 6.756], [4.127, 9.233, 0.94], [3.632, 6.538, 6.38], [3.016, 0.622, 8.198], [3.178, 1.208, 11.304], [5.146, 1.667, 9.538], [8.009, 6.144, 0.328], [2.386, 0.003, 5.492], [8.01, 6.551, 6.539], [6.311, 8.112, 7.706], [1.345, 8.483, 5.781], [1.366, 4.821, 8.208], [6.717, 0.207, 0.634], [6.871, 8.928, 0.853], [8.198, 7.929, 9.47], [9.592, 10.852, 11.212], [3.014, 11.06, 2.703], [0.377, 1.063, 1.316], [0.357, 10.0, 3.34]], "Ba": [[10.774, 10.581, 8.011], [2.206, 6.998, 2.778], [5.486, 4.983, 8.787], [3.504, 2.87, 3.687], [9.007, 3.089, 0.706], [10.636, 4.875, 4.757], [5.252, 9.187, 4.644], [8.615, 0.829, 3.785], [9.173, 3.286, 7.982], [2.611, 7.844, 9.305]], "O": [[8.634, 3.4, 4.267], [6.769, 2.348, 5.772], [1.409, 1.385, 11.222], [11.156, 10.126, 10.926], [8.955, 11.283, 9.599], [8.331, 6.16, 2.05], [7.38, 8.663, 2.532], [7.756, 7.794, 11.152], [10.066, 0.643, 1.121], [3.644, 0.131, 4.284], [0.191, 5.945, 8.917], [6.877, 0.115, 7.462], [6.505, 5.317, 0.023], [6.973, 9.206, 8.951], [6.463, 2.662, 8.674], [7.23, 1.407, 1.72], [2.746, 10.7, 7.072], [10.501, 2.629, 9.947], [8.006, 10.305, 0.461], [7.354, 4.947, 6.067], [9.33, 5.623, 10.712], [1.406, 1.442, 8.348], [6.443, 6.769, 3.879], [1.195, 0.047, 2.567], [7.37, 6.755, 8.348], [8.965, 7.334, 4.29], [2.442, 3.613, 1.145], [2.9, 7.822, 5.424], [2.615, 9.308, 0.076], [1.84, 1.652, 5.567], [4.708, 7.482, 7.523], [3.617, 0.826, 1.546], [4.461, 5.587, 2.254], [9.833, 8.751, 6.414], [0.182, 4.88, 0.648], [6.333, 0.558, 10.278], [10.429, 1.493, 6.613], [1.277, 10.068, 4.907], [3.563, 9.393, 2.596], [1.824, 3.815, 9.658], [0.142, 7.696, 4.692], [4.195, 5.493, 5.121], [5.184, 7.823, 0.66], [9.688, 6.124, 6.863], [0.84, 8.152, 7.409], [2.796, 5.635, 7.637], [3.664, 0.379, 9.826], [10.066, 9.836, 3.964], [1.256, 4.678, 3.171], [0.692, 7.379, 11.124], [4.157, 2.676, 10.67], [3.804, 5.605, 10.809], [0.113, 2.649, 2.044], [7.068, 8.028, 6.166], [4.439, 1.599, 7.764], [0.556, 3.845, 7.021], [0.592, 8.853, 2.099], [5.581, 10.236, 0.933], [6.043, 3.93, 3.884], [9.823, 8.15, 9.059]], "Si": [[7.789, 7.224, 3.135], [7.22, 3.708, 4.974], [0.967, 4.003, 1.735], [10.03, 8.459, 4.87]]}}, "structure_relaxed_by_dft": {"cubic_cell_side_angstrom": 11.308, "positions_angstrom": {"Al": [[0.822, 9.047, 0.308], [3.04, 4.04, 10.927], [6.099, 1.689, 7.124], [5.004, 6.027, 0.68], [5.248, 5.471, 3.747], [7.277, 10.957, 8.983], [10.646, 7.223, 7.779], [0.773, 2.293, 9.83], [11.05, 6.006, 10.691], [0.616, 2.101, 6.768], [4.105, 9.214, 0.929], [3.634, 6.447, 6.334], [2.976, 0.633, 8.172], [3.187, 1.211, 11.287], [5.113, 1.676, 9.467], [7.986, 6.109, 0.318], [2.352, 11.265, 5.499], [8.042, 6.548, 6.402], [6.303, 8.081, 7.625], [1.356, 8.351, 5.692], [1.388, 4.79, 8.219], [6.677, 0.212, 0.613], [6.858, 8.896, 0.834], [8.172, 7.91, 9.4], [9.548, 10.861, 11.12], [2.994, 11.022, 2.722], [0.359, 1.089, 1.346], [0.322, 9.993, 3.321]], "Ba": [[10.746, 10.529, 7.958], [2.039, 6.954, 2.53], [5.446, 4.99, 8.746], [3.512, 2.854, 3.77], [8.881, 3.103, 0.957], [10.598, 4.737, 4.79], [5.17, 9.098, 4.6], [8.475, 0.707, 3.86], [9.133, 3.407, 8.108], [2.65, 7.863, 9.221]], "O": [[8.613, 3.281, 4.07], [6.695, 2.361, 5.654], [1.416, 1.366, 11.219], [11.114, 10.162, 10.764], [8.908, 11.271, 9.503], [8.289, 6.122, 2.047], [7.395, 8.647, 2.513], [7.724, 7.748, 11.079], [10.011, 0.614, 1.164], [3.629, 0.102, 4.313], [0.211, 5.908, 8.919], [6.782, 0.129, 7.384], [6.471, 5.286, 0.037], [6.943, 9.176, 8.883], [6.421, 2.679, 8.592], [7.16, 1.365, 1.76], [2.706, 10.62, 7.089], [10.442, 2.643, 10.04], [7.973, 10.271, 0.404], [7.453, 4.93, 5.87], [9.335, 5.554, 10.711], [1.356, 1.427, 8.348], [6.354, 6.775, 3.823], [1.19, 0.105, 2.613], [7.368, 6.729, 8.257], [8.881, 7.242, 4.329], [2.459, 3.552, 1.182], [2.9, 7.68, 5.314], [2.604, 9.328, 0.05], [1.765, 1.588, 5.578], [4.7, 7.449, 7.434], [3.637, 0.818, 1.573], [4.369, 5.61, 2.253], [9.805, 8.638, 6.405], [0.31, 5.017, 0.784], [6.304, 0.578, 10.21], [10.302, 1.549, 6.627], [1.269, 9.967, 4.878], [3.499, 9.344, 2.574], [1.816, 3.778, 9.662], [0.131, 7.595, 4.613], [4.265, 5.332, 5.176], [5.169, 7.801, 0.65], [9.681, 6.053, 6.853], [0.877, 8.042, 7.331], [2.822, 5.586, 7.64], [3.652, 0.407, 9.784], [9.999, 9.759, 3.974], [1.333, 4.597, 3.267], [0.715, 7.409, 11.055], [4.167, 2.682, 10.638], [3.769, 5.602, 10.771], [0.076, 2.68, 2.042], [7.058, 8.023, 6.086], [4.381, 1.623, 7.696], [0.567, 3.827, 7.032], [0.504, 8.918, 2.017], [5.561, 10.193, 0.923], [6.069, 3.941, 3.715], [9.809, 8.108, 9.028]], "Si": [[7.737, 7.192, 3.123], [7.228, 3.677, 4.815], [1.009, 3.987, 1.804], [9.987, 8.368, 4.851]]}}, "run_times": ["melt and quench on the learned potential PET-MAD-S 1.6 (with VASP's single points, to correct its pressure), 6 runs (100 to 103 atoms): 5,590 to 9,407 s each on 4 vCPUs (AMD EPYC).", "r²SCAN+rVV10 relaxation in VASP, 6 runs (100 to 103 atoms): 386 to 1,497 s each on 16 vCPUs (AMD EPYC, Intel Xeon).", "r²SCAN response to a field in VASP, 4 runs (100 to 103 atoms): 986 to 1,421 s each on 16 vCPUs (AMD EPYC, Intel Xeon).", "r²SCAN+rVV10 force constants in VASP, 4 runs (100 to 103 atoms): 567 to 692 s each on 16 vCPUs (AMD EPYC, Intel Xeon).", "r²SCAN+rVV10 elastic constants in VASP, 6 runs (100 to 103 atoms): 801 to 1,133 s each on 16 vCPUs (AMD EPYC, Intel Xeon).", "HSE06 levels in VASP, 4 runs (100 to 103 atoms): 134 to 257 s each on 16 vCPUs (AMD EPYC, Intel Xeon).", "r²SCAN optical spectrum in VASP, 4 runs (100 to 103 atoms): 571 to 704 s each on 16 vCPUs (AMD EPYC, Intel Xeon)."]}